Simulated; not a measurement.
{"title": "Selective deposition: binding and first reactions of RuO₄ [ruthenium tetroxide] on α-cristobalite SiO₂(101) with 4.9 single silanols per nm²", "notation": "A star marks what is bound to the surface.", "series": [{"series": "Selective deposition: RuO₄ [ruthenium tetroxide] on each surface", "what_changes": "the surface"}, {"series": "Selective deposition: each precursor on α-cristobalite SiO₂(101) with 4.9 single silanols per nm²", "what_changes": "the precursor"}], "method": {"slab": "The slab was cut from the bulk crystal, with two sheets of tetrahedra. Its lowest layers are held at the bulk's places, and their cut bonds are capped with H. Its top was annealed with the learned potential PET-MAD-S 1.6, and r²SCAN+rVV10 then chose among several forms. For this record DFT relaxed all but the 40 held atoms of the slab's 112 (Si₃₂H₁₆O₆₄), in a periodic cell of 12.86 by 12.86 Å at 99° (1.63 nm²) that is 25 Å high.", "dft": "Plane-wave PAW DFT, with a cutoff of 540 eV (around which the plane waves fade out), the Γ point alone, Gaussian smearing of 0.01 eV and a dipole correction. Each gas is one molecule in a box, at the same cutoff. Structures were converged on r²SCAN+rVV10's own forces, to 0.03 eV/Å unless a doubt says otherwise, by our optimiser, in which a learned potential only chooses the next point. Each energy is then a single point with a search for lower electronic states, magnetic ones included. The values in HSE06-D3(BJ), optB88-vdW, rev-vdW-DF2 and ωB97M-V are such single points on r²SCAN+rVV10's structures, and not those methods' own minima or saddles. The values on a finer k-mesh are single points on the same structures.", "search_for_poses": "Poses of the whole molecule were proposed by the learned potential PET-MAD-S 1.6.0 and another learned potential, from 208 starts and by brief heating. DFT relaxed 6 of the lowest. The bound state is the lowest that stayed whole, of those and of the reactions' own starts, and a lower one may exist.", "search_for_reactions": "The sorts of reaction were chosen by rule, from the molecule's groups and the face's sites. Each was searched with the potential PET-MAD (PET-MAD-S 1.6, learned from r²SCAN without spin), with D3(BJ) added, from many docked starts at a few sites of each kind and from the lowest poses, by climbing from half-made bonds and by driving them. A second search with a learned potential proposed further paths. DFT followed the likeliest paths of the likeliest sorts, going by their tops and by how firmly their products are held. A product is its own path's, and a lower one may lie at another site. A saddle has a negative curvature in DFT, and was followed down on both sides. No barrier was searched for between the gas, the bound state and a path's own start. A lower path, or another reaction altogether, may exist.", "warnings": "The optimiser's points go through the program's interface for dynamics, which can warn of a trajectory's energy whenever the search jumps to an unrelated structure. A real change of electronic state at a given structure shows against its single point, and is then listed as a doubt.", "states": "All of these are r²SCAN+rVV10's, unless a key names another method. An atom's number is its place in the cell, and a bonded neighbour is any atom within about 1.3 times the sum of the covalent radii, which at a saddle can be a mere contact. Energies count from the surface before the step, with any arriving gas far away. An imaginary wavenumber is from DFT's curvature along a direction that the optimiser's model gave, so its size is a lower limit. Atoms' moments are Hirshfeld's. A slab's gap and edges are those of the whole thin slab at its k-points, surface states and underside included, so they aren't the material's own. Where a molecule has no bound empty level, its LUMO is a state of its box. The dipole is the whole cell's, and is positive where its positive end is on top. Lists of vibrations hold the other atoms still, and so can give a smaller imaginary one. Positions are those of the molecule and the atoms that hold it, with the vacuum along +z."}, "known_errors": ["This method's transition states missed our check against measurements: r²SCAN+rVV10 put 18 of 19, mostly of small molecules on silicon and metals, lower against the gas than experiments do, and was off by 0.38 eV on average (76% of their mean size, or 3.7 decades in a rate at 250 °C), and rev-vdW-DF2 by 0.30 eV (59%). A second check judged r²SCAN+rVV10's mean errors by pass marks that we fixed beforehand. Its measurements are mostly of small molecules, and its desorptions mostly of weakly bound ones, near 200 K. The 55 free-energy barriers to desorption from metals were 22% off, mostly too high, which passes, but is no better than guessing one value for all (rev-vdW-DF2 was 30% off, mostly too low, and misses). Without Au and Ag r²SCAN+rVV10's error is 32%, which would miss. The 31 on bare oxides and graphite were 18% off, which passes (rev-vdW-DF2 was 29% off, and misses). The 20 prefactors of desorption were 1.5 decades off, mostly too high, which only just passes, but is no better than guessing one value for all. The 16 free-energy barriers to a first reaction on metals were 26% off, mostly too low, which misses (rev-vdW-DF2 was 26% off, mostly too low, and misses). The 14 free-energy barriers to a layer's decomposition on metals were 51% off, mostly too high, which misses, and is no better than guessing one value for all (rev-vdW-DF2 was 50% off, and misses). The worst was four times too high, in a perfect layer that left its fragments no free site, and 3 more layers gave no value. The 10 chances that a precursor reacts at a collision were 4.2 decades off, too high in 8, which misses, and is no better than guessing one value for all (rev-vdW-DF2 was 4.0 decades off, too high in 8, and misses). About half of those references are our estimates from the dose that saturates a face, whereas the calculation is for its best site. The 12 chances that H₂ or CH₄ reacts at a collision with a metal were 1.6 decades off, too high in 12, which passes (rev-vdW-DF2 was 1.0 decades off, too high in 10, and passes). The 43 full layers' densities were 27% off, which misses. On metals the outcome was right for 42 of 43 molecules that react on heating, and 18 of 27 that leave whole, which misses. Another 5 of its slowest cases hadn't ended. No rate was checked for a precursor of Mo, Ru or Hf, on a native oxide, or for any precursor on a layer.", "In r²SCAN+rVV10, 39 bound states moved by 0.02 eV on average (1% of the binding), and by 0.2 eV at most. The tops of 34 fastest reactions moved by 0.11 eV (11% of the barrier): four were lower by 0.1 to 0.5 eV, and three were higher, the worst by 0.8 and 1.2 eV. Once a slower reaction's top fell by 0.5 eV, which made it the fastest. Both searches share their potentials and their rules for sites, so they can miss the same path.", "Outside the rates, energies are electronic ones, extrapolated to no smearing, with no zero-point, thermal or entropy terms and no spin–orbit coupling. They hold for this slab and coverage, and the slab's size wasn't varied for this case.", "The face is one ideal slab, without steps, defects or impurities other than any that its description names, and it carries one such molecule in each cell.", "These are calculated steps on ideal slabs, and no forecast of whether or where a film grows, even where the methods agree. A rule that we built on such steps called 22 of 50 published cases of selective deposition rightly (44%), where always saying “no selectivity” gets 25."], "binding": {"value": {"quantity": "adsorption energy, which is negative where it binds. With its sign turned it's the barrier to desorption, if none lies in the way of adsorption", "eV": {"r²SCAN+rVV10": -0.45, "HSE06-D3(BJ)": -0.47, "optB88-vdW": -0.48, "rev-vdW-DF2": -0.33, "ωB97M-V": -0.42, "r²SCAN+rVV10 on a finer k-mesh": -0.45}, "agreement": "The slab's 5 methods with dispersion agree on the sign, and span 0.15 eV, or 33% of r²SCAN+rVV10's value."}, "relaxed_poses_above_the_lowest_in_r²SCAN+rVV10_eV": "0.00, 0.02, 0.02, 0.02, 0.03, 0.05. These are the relaxations' own energies, before any search for a lower magnetic state.", "held_by": "1 hydrogen bond between its O and the face's H", "shortest_distances_Å": {"its O to the face's H": 2.14}, "states": {"the surface alone": {"bonded_neighbours_Å": {"Si76": "O65 1.61, O70 1.61, O52 1.63, O100 1.63", "H109": "O105 0.96"}, "bader_charges_e": {"Si76": 3.35, "H109": 0.62}, "gap_eV": {"r²SCAN+rVV10": 6.72, "HSE06-D3(BJ)": 7.77}, "band_edges_from_the_vacuum_eV": {"r²SCAN+rVV10": {"highest_filled": -8.31, "lowest_empty": -1.59}, "HSE06-D3(BJ)": {"highest_filled": -9.17, "lowest_empty": -1.4}}, "dipole_e_Å": -0.08}, "the free molecule": {"bonded_neighbours_Å": {"Ru113": "O117 1.68, O114 1.68, O116 1.68, O115 1.68", "O116": "Ru113 1.68", "O117": "Ru113 1.68"}, "bader_charges_e": {"Ru113": 2.42, "O116": -0.61, "O117": -0.61}, "homo_lumo_gap_eV": {"r²SCAN+rVV10": 3.5, "HSE06-D3(BJ)": 4.49}}, "the bound molecule": {"bonded_neighbours_Å": {"Si76": "O70 1.61, O65 1.61, O52 1.63, O100 1.63", "H109": "O105 0.96", "Ru113": "O117 1.68, O114 1.68, O115 1.68, O116 1.69", "O116": "Ru113 1.69", "O117": "Ru113 1.68"}, "bader_charges_e": {"Si76": 3.35, "H109": 0.63, "Ru113": 2.43, "O116": -0.66, "O117": -0.6, "sum over the atoms from the gas": -0.02}, "gap_eV": {"r²SCAN+rVV10": 2.38, "HSE06-D3(BJ)": 3.47}, "dipole_e_Å": -0.02}}, "vibrations": {"method": "r²SCAN+rVV10, harmonic, with imaginary wavenumbers written as negative", "moving_atoms": "HO4Ru", "zero_point_energy_less_the_reactants_eV": 0.02, "wavenumbers_per_cm": [3695, 987, 986, 978, 959, 861, 366, 360, 353, 340, 334, 316, 88, 67, 48, 42, 36, 26]}, "positions_Å": "O52 12.89 2.21 11.22; O65 10.85 0.79 12.20; O70 13.23 -0.21 12.24; Si76 12.41 1.17 12.37; O100 12.69 1.87 13.82; O105 6.68 -1.03 14.19; H109 7.36 -1.57 14.62; Ru113 10.51 -0.29 15.74; O114 10.09 1.26 15.24; O115 10.45 -0.36 17.42; O116 9.44 -1.42 15.09; O117 12.07 -0.63 15.22"}, "reactions": [{"sort": "addition of the face's O–H to its oxo ligand", "equation": "O–H* + RuO₄ → O–RuO₃(OH)*", "reacting_bonds": {"where_the_path's_search_began": "at an OH bonded to one Si, with that group's own hydrogen", "bonds_to_form": ["H102–O115", "Ru113–O98"], "bonds_to_break": ["O98–H102"]}, "outcome": "One saddle was found on the path.", "values": [{"quantity": "barrier, from the bound molecule to the highest saddle", "eV": {"r²SCAN+rVV10": 1.28, "HSE06-D3(BJ)": 1.42, "optB88-vdW": 1.26, "rev-vdW-DF2": 1.22, "ωB97M-V": 1.51, "r²SCAN+rVV10 on a finer k-mesh": 1.28}, "agreement": "The slab's 5 methods with dispersion span 0.29 eV, or 23% of r²SCAN+rVV10's value."}, {"quantity": "energy of the highest saddle, from the reactants apart", "eV": {"r²SCAN+rVV10": 0.83, "HSE06-D3(BJ)": 0.95, "optB88-vdW": 0.78, "rev-vdW-DF2": 0.89, "ωB97M-V": 1.09, "r²SCAN+rVV10 on a finer k-mesh": 0.83}, "agreement": "The slab's 5 methods with dispersion agree on the sign, and span 0.31 eV, or 37% of r²SCAN+rVV10's value."}, {"quantity": "reaction energy with all the products on the surface, from the reactants apart", "eV": {"r²SCAN+rVV10": 0.5, "HSE06-D3(BJ)": 0.62, "optB88-vdW": 0.48, "rev-vdW-DF2": 0.62, "ωB97M-V": 0.68, "r²SCAN+rVV10 on a finer k-mesh": 0.5}, "agreement": "The slab's 5 methods with dispersion agree on the sign, and span 0.20 eV, or 40% of r²SCAN+rVV10's value."}], "notes": ["In HSE06-D3(BJ) the atoms' moments differ much from r²SCAN+rVV10's in the path's end.", "In ωB97M-V the atoms' moments differ much from r²SCAN+rVV10's in the path's end."], "states": [{"state": "the path's start", "is": "a minimum", "energy_eV": -0.43, "lengths_Å": {"H102–O115": 3.3, "Ru113–O98": 3.21, "O98–H102": 0.97}, "bonded_neighbours_Å": {"O98": "H102 0.97, Si74 1.63", "H102": "O98 0.97", "Ru113": "O116 1.68, O115 1.68, O117 1.68, O114 1.68", "O115": "Ru113 1.68"}, "bader_charges_e": {"O98": -1.46, "H102": 0.63, "Ru113": 2.43, "O115": -0.61, "sum over the atoms from the gas": -0.02}, "gap_eV": {"r²SCAN+rVV10": 2.7, "HSE06-D3(BJ)": 3.76}, "dipole_e_Å": -0.09}, {"state": "the saddle", "is": "a saddle", "energy_eV": 0.83, "lengths_Å": {"H102–O115": 1.1, "Ru113–O98": 2.28, "O98–H102": 1.36}, "angles_deg": {"O98–H102–O115": 135, "H102–O98–Ru113": 67}, "imaginary_wavenumber_per_cm": 820, "bonded_neighbours_Å": {"O98": "Si74 1.62, Ru113 2.28", "H102": "O115 1.10", "Ru113": "O117 1.68, O114 1.68, O116 1.68, O115 1.81, O98 2.28", "O115": "H102 1.10, Ru113 1.81"}, "bader_charges_e": {"O98": -1.44, "H102": 0.65, "Ru113": 2.44, "O115": -0.84, "sum over the atoms from the gas": -0.04}, "gap_eV": {"r²SCAN+rVV10": 1.5, "HSE06-D3(BJ)": 2.54}, "dipole_e_Å": 0.03}, {"state": "the path's end", "is": "a minimum", "energy_eV": 0.5, "lengths_Å": {"H102–O115": 0.98, "Ru113–O98": 2.02, "O98–H102": 2.04}, "bonded_neighbours_Å": {"O98": "Si74 1.62, Ru113 2.02", "H102": "O115 0.98", "Ru113": "O114 1.68, O117 1.68, O116 1.69, O115 1.89, O98 2.02", "O115": "H102 0.98, Ru113 1.89"}, "bader_charges_e": {"O98": -1.38, "H102": 0.63, "Ru113": 2.46, "O115": -0.93, "sum over the atoms from the gas": -0.13}, "gap_eV": {"r²SCAN+rVV10": 1.83, "HSE06-D3(BJ)": 2.93}, "dipole_e_Å": -0.14}], "vibrations_at_its_top": {"method": "r²SCAN+rVV10, harmonic, with imaginary wavenumbers written as negative", "moving_atoms": "HO5Ru", "zero_point_energy_less_the_reactants_eV": -0.08, "wavenumbers_per_cm": [1948, 1087, 1007, 976, 964, 902, 789, 583, 406, 365, 358, 353, 310, 268, 173, 113, 90, 38, 25, 18, -810]}, "positions_Å": {"the saddle": "Si74 1.18 10.64 12.36; O98 1.28 11.36 13.81; H102 2.20 11.20 14.80; Ru113 0.38 10.62 15.76; O114 -0.62 11.94 15.49; O115 2.15 10.92 15.87; O116 0.17 10.18 17.37; O117 -0.10 9.30 14.83", "the path's end": "Si74 1.18 10.64 12.35; O98 1.33 11.41 13.77; H102 2.94 11.29 15.02; Ru113 0.65 10.80 15.58; O114 -0.34 12.15 15.62; O115 2.51 11.02 15.85; O116 0.70 10.26 17.18; O117 -0.07 9.52 14.77"}}], "rates": {"about": "Rates are by transition-state theory, from each named method's energies on r²SCAN+rVV10's structures, with a value for each temperature. The spread is the range of the methods' logarithms. rev-vdW-DF2 and optB88-vdW are close kin, so their agreement shows little. Gases are ideal, with their translation, rigid rotation, symmetry number and spin. Calculated vibrations are r²SCAN+rVV10's harmonic ones, of the whole molecule and of the surface's light atoms that it engages. A small imaginary one counts as real, and any under 50 cm⁻¹ is raised to that. Every site is taken to cover 0.2 nm², to match the calculated one, to ignore its neighbours and to trap each molecule that strikes it while it's empty. Desorption follows from that by detailed balance. “At once” marks a constant over kT/h, about 10¹³ s⁻¹, where this theory fails and no spread is given. A reaction's rate is how fast an unreacted site is converted for good, if that were its only reaction. A product can fall back until its by-product leaves, or until a further step uses it up, which is assumed to take a second. Only the time that a site spends unreacted is counted, so a rate can exceed that step's. The rate includes the wait for a molecule, so it can't exceed the collisions, and methods that all reach that limit may still differ on the barrier. Tunnelling, other conformers and a weakly bound molecule's free gliding are left out, so the spread isn't the whole error. These are single steps on an ideal face, and not rates of growth.", "celsius": [150, 250, 350, 450], "gas_pressure_Pa": 10, "log10_collisions_with_a_site_per_second": [4.3, 4.3, 4.2, 4.2], "the_whole_molecule": {"vibrations": "calculated", "entropy_of_adsorption_J_per_mol_K_at_250_C_and_1_bar": -136, "desorption": {"log10_prefactor_per_second_at_250_C": 15.1, "arrhenius_activation_energy_eV_at_250_C": {"r²SCAN+rVV10": 0.34, "optB88-vdW": 0.37, "HSE06-D3(BJ)": 0.36, "ωB97M-V": 0.31}, "log10_rate_constant_per_second": {"r²SCAN+rVV10": [11.1, 11.9, 12.4, 12.7], "rev-vdW-DF2": [12.5, "at once", "at once", "at once"], "optB88-vdW": [10.7, 11.6, 12.1, 12.5], "HSE06-D3(BJ)": [10.9, 11.7, 12.2, 12.6], "ωB97M-V": [11.5, 12.2, 12.6, 13.0], "spread": [1.8, null, null, null]}}, "log10_share_of_sites_taken_if_it_did_not_react": {"r²SCAN+rVV10": [-6.8, -7.6, -8.2, -8.6], "rev-vdW-DF2": [-8.2, -8.8, -9.2, -9.4], "optB88-vdW": [-6.4, -7.3, -7.9, -8.3], "HSE06-D3(BJ)": [-6.6, -7.4, -8.0, -8.4], "ωB97M-V": [-7.2, -7.9, -8.4, -8.8], "spread": [1.8, 1.5, 1.3, 1.1]}}, "reactions": [{"equation": "O–H* + RuO₄ → O–RuO₃(OH)*", "note": "By r²SCAN+rVV10 at 150 °C its product mostly falls back, so its rate rests on the assumed further step, and would be higher if that is quicker.", "vibrations": "calculated", "over_its_transition_state_from_the_bound_molecule": {"log10_prefactor_per_second_at_250_C": 11.8, "arrhenius_activation_energy_eV_at_250_C": {"r²SCAN+rVV10": 1.18, "rev-vdW-DF2": 1.12, "optB88-vdW": 1.16, "HSE06-D3(BJ)": 1.32, "ωB97M-V": 1.42}, "log10_rate_constant_per_second": {"r²SCAN+rVV10": [-2.2, 0.5, 2.3, 3.6], "rev-vdW-DF2": [-1.6, 1.0, 2.7, 4.0], "optB88-vdW": [-2.1, 0.6, 2.4, 3.7], "HSE06-D3(BJ)": [-3.9, -0.9, 1.1, 2.6], "ωB97M-V": [-5.1, -1.8, 0.4, 1.9], "spread": [3.5, 2.8, 2.3, 2.1]}}, "log10_reverse_rate_constant_per_second": {"r²SCAN+rVV10": [10.3, 10.8, 11.2, 11.4], "rev-vdW-DF2": [10.8, 11.3, 11.5, 11.7], "optB88-vdW": [10.5, 11.0, 11.3, 11.5], "HSE06-D3(BJ)": [10.1, 10.7, 11.1, 11.3], "ωB97M-V": [9.2, 9.9, 10.4, 10.8], "spread": [1.6, 1.4, 1.1, 0.9]}, "log10_rate_of_first_reaching_its_product_per_site_per_second": {"r²SCAN+rVV10": [-9.0, -7.2, -5.9, -4.9], "rev-vdW-DF2": [-9.8, -7.8, -6.4, -5.4], "optB88-vdW": [-8.5, -6.7, -5.5, -4.6], "HSE06-D3(BJ)": [-10.5, -8.4, -6.9, -5.8], "ωB97M-V": [-12.2, -9.8, -8.1, -6.8], "spread": [3.7, 3.1, 2.6, 2.2]}, "log10_rate_per_site_per_second": {"r²SCAN+rVV10": [-19.3, -18.0, -17.1, -16.4], "rev-vdW-DF2": [-20.6, -19.1, -18.0, -17.2], "optB88-vdW": [-19.0, -17.7, -16.8, -16.2], "HSE06-D3(BJ)": [-20.6, -19.1, -18.0, -17.2], "ωB97M-V": [-21.4, -19.7, -18.5, -17.6], "spread": [2.4, 2.0, 1.7, 1.4]}}]}, "run_times": ["placing of the adsorbate's starts, by geometry alone: 3 s on 4 vCPUs (AMD EPYC).", "relaxations with a learned potential, and not DFT, 2 runs (117 atoms): 2 to 20 s each on one shared H100.", "anneals by molecular dynamics, and relaxations with a learned potential, and not DFT, 2 runs (117 atoms): 38 to 62 s each on one shared H100.", "search for poses with the learned potential PET-MAD-S 1.6.0 and D3 (117 atoms): 1,805 s on 16 vCPUs (AMD EPYC).", "r²SCAN+rVV10 relaxation, with the learned potential PET-MAD choosing the steps, 9 runs (112 to 117 atoms): 53 to 200 s each on 16 vCPUs (AMD EPYC, Intel Xeon).", "r²SCAN+rVV10 single point, with a search for lower electronic states, 9 runs (112 to 117 atoms): 53 to 317 s each on 16 vCPUs (AMD EPYC, Intel Xeon).", "r²SCAN+rVV10 relaxation of a molecule in the DFT code, with the learned potential PET-MAD choosing the steps (5 atoms): 27 s on 8 vCPUs (AMD EPYC).", "r²SCAN+rVV10 single point of a molecule in the DFT code, with a search for lower electronic states, 2 runs (5 atoms): 30 to 35 s each on 8 vCPUs (AMD EPYC).", "search for the step's paths with the learned potential PET-MAD and D3(BJ) (117 atoms): 2,322 s on 16 vCPUs (AMD EPYC).", "first guesses at the step's saddles with the learned potential PET-MAD and D3(BJ) (117 atoms): 479 s on 16 vCPUs (AMD EPYC).", "searches for saddles and their ends with a learned potential, and not DFT, 3 runs (117 atoms): 22 to 82 s each on one shared H100.", "turning groups about their bonds, with no energies: 3 s on 4 vCPUs (AMD EPYC).", "checks of the proposed structures with the learned potential PET-MAD and D3(BJ) (117 atoms): 196 s on 8 vCPUs (AMD EPYC).", "r²SCAN+rVV10 search for saddles and their ends in the DFT code, with the learned potential PET-MAD choosing the steps (117 atoms): 2,685 s on 32 vCPUs (Intel Xeon).", "rev-vdW-DF2 single point of a molecule in the DFT code, with a search for lower electronic states (5 atoms): 14 s on 8 vCPUs (AMD EPYC).", "optB88-vdW single point of a molecule in the DFT code, with a search for lower electronic states (5 atoms): 13 s on 8 vCPUs (AMD EPYC).", "HSE06-D3(BJ) single point of a molecule in the DFT code, with a search for lower electronic states (5 atoms): 16 s on 8 vCPUs (AMD EPYC).", "ωB97M-V single point of a molecule in the DFT code, with a search for lower electronic states (5 atoms): 36 s on 8 vCPUs (AMD EPYC).", "rev-vdW-DF2 single point, with a search for lower electronic states, 2 runs (112 to 117 atoms): 111 to 121 s each on 16 vCPUs (Intel Xeon).", "optB88-vdW single point, with a search for lower electronic states, 2 runs (112 to 117 atoms): 74 to 115 s each on 16 vCPUs (Intel Xeon).", "HSE06-D3(BJ) single point, with a search for lower electronic states, 2 runs (112 to 117 atoms): 526 to 658 s each on 16 vCPUs (Intel Xeon).", "ωB97M-V single point, with a search for lower electronic states, 2 runs (112 to 117 atoms): 791 to 1,687 s each on 16 vCPUs (Intel Xeon).", "rev-vdW-DF2 single points on 3 structures in the DFT code, with a search for lower electronic states (117 atoms): 570 s on 16 vCPUs (Intel Xeon).", "optB88-vdW single points on 3 structures in the DFT code, with a search for lower electronic states (117 atoms): 470 s on 16 vCPUs (Intel Xeon).", "HSE06-D3(BJ) single points on 3 structures in the DFT code, with a search for lower electronic states (117 atoms): 2,150 s on 16 vCPUs (Intel Xeon).", "ωB97M-V single points on 3 structures in the DFT code, with a search for lower electronic states (117 atoms): 2,317 s on 16 vCPUs (AMD EPYC).", "r²SCAN+rVV10 single points on 3 structures in the DFT code, with a search for lower electronic states (117 atoms): 471 s on 16 vCPUs (AMD EPYC).", "r²SCAN+rVV10 force constants by finite differences in the DFT code, 5 runs (112 to 117 atoms): 159 to 563 s each on 16 vCPUs (AMD EPYC, Intel Xeon).", "r²SCAN+rVV10 force constants by finite differences in the DFT code (5 atoms): 96 s on 8 vCPUs (AMD EPYC)."]}